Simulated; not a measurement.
{"formula": "CaRuRhP2", "space_group": "I-4m2", "property": "orbital make-up of the electronic states", "method": {"name": "r²SCAN, with Löwdin's projections of the states", "program": "our DFT code", "known_error": "In our tests on 61 crystals, our DFT code and VASP agreed within 0.05 eV on a centre and 1 point on a share nine times in ten, but another choice of orbitals often changes a share by 10 to 60% of itself, and typically moves a centre by 0.1 eV, or by 0.3 for an early metal's d and 0.7 for a metal's p."}, "notes": ["Our DFT code projects the states on free atoms' orbitals, made orthogonal by Löwdin's method, and our own script averages over energy, so counts and shares are approximate.", "A shell's centre is the mean energy of the middle 80% of its filled states, over all its element's atoms, and its marks are the means around their 10% and 90% points. Its count includes its share of the bonds, so a formally empty shell has one too.", "Energies are from the Fermi level, and states are counted down to −12 eV, or −17 for P 3p. A shell may have gaps between its marks, so its centre is a mean and needn't be a level. Weight in a distant band can pull a mark far out, and the centre too.", "Densities of states are of both spins, and are converged to about 5%, except beside narrow peaks and in dips. Those at the Fermi level are averaged over about 0.1 eV, so beside a steep edge they take in its tail.", "The rest of the states lies in shells that aren't named, such as most elements' outer s, or in no orbital, as between the atoms. Most metals' empty p shells aren't projected on, so their neighbours' counts and shares take in part of that weight.", "The empty d shell of Ca is projected on for the shares, and not for the counts.", "The d shell of Ca is wide enough to take in part of the neighbours' states, so its weight at the Fermi level can be too high."], "values": {"filled_shells": {"Ru 4d": {"electrons_per_atom": 7.5, "centre_eV": -3.26, "lower_mark_eV": -6.2, "upper_mark_eV": -1.2}, "Rh 4d": {"electrons_per_atom": 8.4, "centre_eV": -3.83, "lower_mark_eV": -6.4, "upper_mark_eV": -1.7}, "P 3p": {"electrons_per_atom": 3.6, "centre_eV": -5.34, "lower_mark_eV": -7.4, "upper_mark_eV": -2.0}}, "states_at_the_fermi_level_per_eV_per_atom": 0.36, "mean_states_per_eV_per_atom_in_ranges_from_the_fermi_level": {"−1.5 to 0 eV": 0.4, "−0.3 to 0 eV": 0.33, "0 to 0.3 eV": 0.37, "0 to 1.5 eV": 0.55}, "shares_at_the_fermi_level_percent": {"Ru 4d": 29, "P 3p": 24, "Rh 4d": 18, "Ca 3d": 16, "the rest": 13}, "states_at_the_fermi_level_per_eV_per_atom_of_its_element": {"Ca 3d": 0.29, "Ru 4d": 0.51, "Rh 4d": 0.32, "P 3p": 0.21}}, "structure": {"cell": {"a": 4.003, "c": 9.844}, "sites": [["Ca", "2a", 0, 0, 0], ["Ru", "2c", 0, 0.5, 0.25], ["Rh", "2d", 0, 0.5, 0.75], ["P", "4e", 0, 0, 0.3755]], "relaxed_in": "r²SCAN", "starting_structure": "a calculated one from the Open Quantum Materials Database"}, "ground_state": {"method": "r²SCAN", "program": "our DFT code", "energy_above_hull_meV_per_atom": 19, "magnetic_order": "none"}, "notes_on_the_results": {"notes": ["Within 1.5 eV of the Fermi level the density of states, per eV and atom and averaged over about 0.1 eV, is highest (0.78) at +0.95 eV. It stays above half of that from +0.33 to +1.38 eV. Within 1.5 eV of the Fermi level it is lowest (0.28) at −0.55 eV."]}, "run_times": {"this_property": ["Our DFT code, r²SCAN single point with density of states, 2 runs (5 atoms, 10×10×10 k-mesh, 18×18×18 k-mesh for the density of states): 51 to 52 s each on 4 vCPUs (AMD EPYC).", "Of these, the runs added for the analysis of the shells (methods run: r²SCAN) used 3.4 vCPU-minutes.", "Of these, the runs added for the analysis of the Fermi level (methods run: r²SCAN) used 3.5 vCPU-minutes.", "A calculation may also rest on runs that weren't added for it."]}}